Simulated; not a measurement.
{"formula": "Sr6La2Al5Ta3O24", "space_group": "R-3m", "property": "lattice thermal conductivity", "of": {"temperature_K": 300}, "method": {"name": "harmonic phonons by finite displacements in r²SCAN", "program": "Our DFT code for the forces and phonopy 4.13 for the interpolation, with our own scripts for the force constants and sums", "known_error": "In our tests of r²SCAN, 11 of 136 crystals with a measured structure had an imaginary mode, and in 7 crystals whose lowest mode was at 20i to 73i cm⁻¹, VASP's lay within 9 cm⁻¹ of it."}, "notes": ["The values leave out spin–orbit coupling.", "The remaining notes are on the crystal's structure and ground state.", "In a wide-gap oxide of Ti, V, Nb, Ta, Mo or W, the gap in r²SCAN is typically 0 to 15% below the measured edge of absorption, by our tests."], "caution": "Some of these results are doubtful; see the notes after them.", "values": {"conductivity_W_per_m_K": null}, "structure": {"cell": {"a": 5.466, "c": 53.711}, "sites": [["Sr", "6c", 0, 0, 0.06], ["Sr", "6c", 0, 0, 0.1877], ["Sr", "6c", 0, 0, 0.437], ["La", "6c", 0, 0, 0.3145], ["Al", "3a", 0, 0, 0], ["Al", "6c", 0, 0, 0.1246], ["Al", "6c", 0, 0, 0.3737], ["Ta", "3b", 0, 0, 0.5], ["Ta", "6c", 0, 0, 0.2504], ["O", "18h", 0.1636, 0.8364, 0.1453], ["O", "18h", 0.1645, 0.8355, 0.6467], ["O", "18h", 0.1637, 0.8363, 0.8959], ["O", "18h", 0.1647, 0.8353, 0.3944]], "relaxed_in": "r²SCAN", "starting_structure": "a calculated one from the Materials Project"}, "ground_state": {"method": "r²SCAN", "program": "our DFT code", "energy_above_hull_meV_per_atom": 9, "magnetic_order": "none"}, "notes_on_the_results": {"notes": ["No conductivity was calculated, since the Boltzmann equation needs every phonon to be real.", "There are imaginary modes at 2 of the 4 wavevectors that were calculated. The lowest calculated mode is 83i cm⁻¹ at Γ. It has 100% of its kinetic energy on O, and moves the atoms mostly perpendicular to c. O moves furthest. So the crystal would distort at 0 K, unless zero-point motion prevents it. Heat can make such a structure stable, which harmonic phonons can't show."]}, "run_times": {"this_property": ["Our DFT code, r²SCAN single point, 125 runs: from 18 s (40 atoms, 128 k-points) to 2.3 min (80 atoms, 64 k-points) on 16 vCPUs (AMD EPYC), summing to 3.3 h.", "Our DFT code, r²SCAN DFPT permittivity and Born charges with their ground state (40 atoms, 25 k-points, further k-points of its own for the field's response): 41 s on 16 vCPUs (AMD EPYC).", "phonopy, phonon spectrum and thermal properties from given force constants (40 atoms): 10 s on 4 vCPUs (AMD EPYC).", "phonopy, phonon density of states from given force constants (40 atoms): 4 s on 4 vCPUs (AMD EPYC).", "Together these used 53 vCPU-hours."]}}